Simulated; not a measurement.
{"formula": "AlPuF6", "space_group": "Fm-3m", "property": "effective masses", "method": {"name": "r²SCAN without spin–orbit coupling or phonons, as the bare bands' conductivity masses, averaged over each edge's carriers at 300 K", "program": "The DFT code and BoltzTraP2 26.3.1"}, "notes": ["The distance to the next band is the least at one k-point, among the states within 0.1 eV of the edge.", "The masses are averaged over magnetic domains.", "A density-of-states mass is that of one band with both spins which would hold as many carriers.", "The moments are held in their order, which a real crystal may have lost at 300 K. Another order, even of nearly the same energy, can halve or double a heavy mass.", "Values are capped at 50 mₑ. A heavier mass is only rough, and the interpolation's noise can make it far too light.", "The calculated cell is nearly 2 copies of a smaller one. That folds the bands, so the next band can be the same one, brought from another wavevector.", "In reality an actinide's 5f bands are much changed by spin–orbit coupling and by correlation, which are left out, so the figures for any edge that is made of them are only a rough guide.", "The remaining notes are on the crystal's structure and ground state.", "A partly filled 5f shell has several states in r²SCAN, and a calculation can end in one that is up to 0.1 eV per atom above the lowest, with another gap and another ranking of the magnetic orders.", "r²SCAN puts the filled 5f levels of plutonium too high and the empty ones too low, so the real gap may be much wider than r²SCAN's, as it was by 1.5 to 2 eV in our tests of three dioxides.", "r²SCAN can choose the wrong magnetic order, or give one to a crystal that really has none."], "caution": "Some of these results are doubtful; see the notes after them.", "values": {"electron_mass_mₑ": 42, "electron_density_of_states_mass_mₑ": 27, "effective_density_of_conduction_states_at_300_K_per_cm3": 3.5e+21, "distance_to_the_next_conduction_band_of_its_spin_eV": 0.0, "distance_to_the_conduction_bottom_of_the_other_spin_eV": 1.71, "hole_mass_mₑ": "over 50", "hole_density_of_states_mass_mₑ": 38, "effective_density_of_valence_states_at_300_K_per_cm3": 5.9e+21, "distance_to_the_next_valence_band_of_its_spin_eV": 0.0, "distance_to_the_valence_top_of_the_other_spin_eV": "over 3"}, "structure": {"cell": {"a": 8.198}, "sites": [["Al", "4a", 0, 0, 0], ["Pu", "4b", 0.5, 0.5, 0.5], ["F", "24e", 0.2204, 0, 0]], "relaxed_in": "r²SCAN", "starting_structure": "a calculated one from the Alexandria database"}, "ground_state": {"method": "r²SCAN", "program": "dft", "energy_above_hull_meV_per_atom": 93, "magnetic_order": "ferromagnetic", "kind_of_order_is_decided_in_this_method": false}, "notes_on_the_results": {"notes": ["Two bands of one spin meet at the conduction bottom, to within 5 meV.", "Holes: 810 mₑ in all directions. Their density-of-states mass, that of one band with both spins which would hold as many carriers as all their valleys do, is 38.1 mₑ. Two bands of one spin meet at the edge, to within 5 meV. The other spin's edge lies about 4.63 eV lower.", "The gap of these bands, 1.32 eV, is well under HSE06's, 4.03, so their edges may be other states than the real ones, or have other shapes.", "The interpolation failed our checks on a uniform k-mesh of 245 points, so these masses are from one of 490, with any finer points near the band edges.", "The remaining notes are on the crystal's structure and ground state.", "The ground state's moments on plutonium are the spins alone, without the orbital moments that spin–orbit coupling brings. The real moments on plutonium, and their order, may be quite different, or they may vanish.", "The magnetic order is undecided, since the lowest states are too close to rank with confidence.", "A distortion to a lower symmetry strains the crystal by up to 0.5% and shifts atoms by up to 0.01 Å, which is averaged out in the structure that is given."], "on_the_method": {"known_error": "We have no test on magnets or on bands as narrow as its electrons' and holes', whose masses depend strongly on the functional, and whose real carriers often hop as small polarons."}}, "run_times": {"this_property": ["r²SCAN single point with band energies, 13 runs (16 atoms, 360 k-points, spin-polarised): from 25 s (bands at 60 k-points) to 1.9 min (bands at 320 k-points) on 16 vCPUs, summing to 14 min.", "BoltzTraP2, band interpolation and Boltzmann transport, 2 runs (16 atoms, 10 bands): 3 s (30 irreducible k-points) and 5 s (230 irreducible k-points) on 4 vCPUs (AMD EPYC).", "Together these used 3.6 vCPU-hours."]}}